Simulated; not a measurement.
{"formula": "RbMgCdF6", "space_group": "C2/m", "property": "electric field gradients and quadrupole couplings", "method": {"name": "r²SCAN", "program": "dft", "known_error": "In our tests on 74 crystals, none a known magnet or with a U, 83 quadrupole couplings lay typically 10% from the measured ones, but small ones can be far off, and in four salts with nearly degenerate d orbitals Fe's Mössbauer splittings were mostly 1.6 to 3 times too large."}, "notes": ["The gradients are for atoms at rest. Vzz is the tensor's principal value of largest size. A coupling is the size of eQVzz/h, for the isotope's tabulated quadrupole moment Q (Stone, IAEA, INDC(NDS)-0833, 2021). A site's number counts its element's sites in the structure's order.", "The gradients are those of the magnetic state, whose order, uneven filling of the orbitals or slight distortion can give a site a gradient or an asymmetry that the structure's symmetry forbids. Where it makes a site's atoms differ, the largest is given. An NQR line leaves out the hyperfine field of that order, which would split it.", "The remaining notes are on the crystal's structure and ground state.", "Where the moments lie on non-metals, the gap in r²SCAN can be far narrower than a hybrid functional's.", "r²SCAN can choose the wrong magnetic order, or give one to a crystal that really has none."], "caution": "The crystal's structure or ground state is in some doubt; see the notes after the results.", "structure": {"cell": {"a": 11.488, "b": 7.466, "c": 7.598, "beta": 123.44}, "sites": [["Rb", "4i", 0.3931, 0, 0.603], ["Mg", "4e", 0.25, 0.25, 0], ["Cd", "2a", 0, 0, 0], ["Cd", "2c", 0, 0, 0.5], ["F", "4i", 0.1086, 0, 0.3377], ["F", "4i", 0.2075, 0, 0.0146], ["F", "8j", 0.1058, 0.2997, 0.0784], ["F", "8j", 0.1227, 0.2406, 0.6984]], "relaxed_in": "r²SCAN", "starting_structure": "a calculated one from the Alexandria database"}, "values": {"sites": {"Rb": {"Vzz_1e21_V_per_m2": -1.71, "asymmetry": 0.31, "isotope": "87Rb", "quadrupole_coupling_size_MHz": 5.52, "highest_NQR_line_MHz": 2.8}, "Mg": {"Vzz_1e21_V_per_m2": 2.59, "asymmetry": 0.47, "Vzz_axis": "at 85° to its shortest bond (to F)", "isotope": "25Mg", "quadrupole_coupling_size_MHz": 12.5, "highest_NQR_line_MHz": 3.59}, "Cd1": {"Vzz_1e21_V_per_m2": -11.7, "asymmetry": 0.53}, "Cd2": {"Vzz_1e21_V_per_m2": 8.0, "asymmetry": 0.28}, "F1": {"Vzz_1e21_V_per_m2": 7.09, "asymmetry": 0.63}, "F2": {"Vzz_1e21_V_per_m2": -5.01, "asymmetry": 0.08}, "F3": {"Vzz_1e21_V_per_m2": 22.6, "asymmetry": 0.05}, "F4": {"Vzz_1e21_V_per_m2": 3.76, "asymmetry": 0.65}}}, "ground_state": {"method": "r²SCAN", "program": "dft", "energy_above_hull_meV_per_atom": 82, "magnetic_order": "antiferromagnetic", "kind_of_order_is_decided_in_this_method": false}, "notes_on_the_results": {"notes": ["The remaining notes are on the crystal's structure and ground state.", "The crystal's relaxation began in space group Imma with 18 atoms in the primitive cell, and didn't keep that symmetry.", "Against the structure on which the magnetic orders were first compared, the lowest one's relaxation strains the crystal by up to 6.6% and shifts atoms by up to 0.45 Å."]}, "run_times": {"this_property": ["r²SCAN single point with electric field gradients (36 atoms, 192 k-points, spin-polarised): 33 s on 16 vCPUs (AMD EPYC)."]}}